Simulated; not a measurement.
{"formula": "Cr3V(PO4)6", "space_group": "P1", "property": "effective masses", "method": {"name": "r²SCAN+U without spin–orbit coupling or phonons, as the bare bands' conductivity masses, averaged over each edge's carriers at 300 K", "program": "The DFT code and BoltzTraP2 26.3.1"}, "notes": ["A carrier's mass is the harmonic mean over directions.", "The distance to the next band is the least at one k-point, among the states within 0.1 eV of the edge.", "A density-of-states mass is that of one band with both spins which would hold as many carriers.", "The moments are held in their order, which a real crystal may have lost at 300 K. Another order, even of nearly the same energy, can halve or double a heavy mass.", "These masses can depend strongly on the U, and with the same U two codes differed by a quarter in one of our tests. Real carriers in such a crystal may hop as small polarons, which are left out.", "Coordinates of k are in the reciprocal axes of the conventional cell.", "The remaining notes are on the crystal's structure and ground state.", "r²SCAN+U can choose the wrong magnetic order, or give one to a crystal that really has none.", "With a U, an order of the d orbitals can distort a crystal far more than it really does."], "caution": "Some of these results are doubtful; see the notes after them.", "structure": {"cell": {"a": 8.207, "b": 8.228, "c": 8.561, "alpha": 61.3, "beta": 89.78, "gamma": 60.1}, "sites": [["Cr", "1a", 0, 0, 0], ["Cr", "1a", 0.2204, 0.5629, 0.6509], ["Cr", "1a", 0.717, 0.5733, 0.1379], ["V", "1a", 0.4931, 0.0106, 0.4843], ["P", "1a", 0.1074, 0.5078, 0.3139], ["P", "1a", 0.328, 0.7803, 0.8225], ["P", "1a", 0.3857, 0.7873, 0.3171], ["P", "1a", 0.6048, 0.0683, 0.8219], ["P", "1a", 0.8279, 0.0641, 0.3177], ["P", "1a", 0.8888, 0.5069, 0.8222], ["O", "1a", 0.09, 0.4586, 0.7913], ["O", "1a", 0.1205, 0.6832, 0.1479], ["O", "1a", 0.1675, 0.483, 0.4955], ["O", "1a", 0.1765, 0.9514, 0.8623], ["O", "1a", 0.1881, 0.9675, 0.1628], ["O", "1a", 0.2576, 0.6475, 0.8074], ["O", "1a", 0.2588, 0.2816, 0.3364], ["O", "1a", 0.3527, 0.9137, 0.6347], ["O", "1a", 0.3547, 0.6605, 0.5054], ["O", "1a", 0.4541, 0.287, 0.8086], ["O", "1a", 0.4604, 0.9155, 0.3409], ["O", "1a", 0.5279, 0.6113, 0.9755], ["O", "1a", 0.5399, 0.6128, 0.2867], ["O", "1a", 0.5439, 0.0897, 0.6403], ["O", "1a", 0.5941, 0.8868, 0.9871], ["O", "1a", 0.6234, 0.1157, 0.34], ["O", "1a", 0.7262, 0.7222, 0.6412], ["O", "1a", 0.8069, 0.0298, 0.8454], ["O", "1a", 0.8366, 0.2613, 0.2746], ["O", "1a", 0.8431, 0.024, 0.1593], ["O", "1a", 0.875, 0.3159, 0.8546], ["O", "1a", 0.8851, 0.5372, 0.9836], ["O", "1a", 0.9021, 0.5493, 0.2887], ["O", "1a", 0.9845, 0.8568, 0.5025]], "relaxed_in": "r²SCAN+U (U = 1 eV on Cr and 1 eV on V)", "starting_structure": "a calculated one from the Materials Project"}, "values": {"electron_mass_mₑ": 7.6, "electron_masses_by_direction_mₑ": {"at 20° from [01−1]": 5.6, "at 17° from [1−10]": 6.5, "at 8° from [101]": 16}, "electron_density_of_states_mass_mₑ": 5.3, "effective_density_of_conduction_states_at_300_K_per_cm3": 3.1e+20, "conduction_bottom_at": "near k = (0.49, 0.24, −0.02)", "distance_to_the_next_conduction_band_of_its_spin_eV": 0.02, "distance_to_the_conduction_bottom_of_the_other_spin_eV": 1.44, "hole_mass_mₑ": 5.8, "hole_masses_by_direction_mₑ": {"at 7° from the normal to the ac plane": 3.7, "at 13° from [10−1]": 6.6, "at 15° from [101]": 10}, "hole_density_of_states_mass_mₑ": 3.9, "effective_density_of_valence_states_at_300_K_per_cm3": 1.9e+20, "valence_top_at": "zone-boundary point k = (0, 0.5, 0)", "distance_to_the_next_valence_band_of_its_spin_eV": 0.05, "distance_to_the_valence_top_of_the_other_spin_eV": 0.48}, "ground_state": {"method": "r²SCAN+U", "program": "dft", "energy_above_hull_meV_per_atom": 61, "magnetic_order": "ferromagnetic"}, "notes_on_the_results": {"notes": ["The gap of these bands, 0.17 eV, is well under HSE06's, 1.27, but HSE06 can overstate the gaps of such compounds, so either may be the nearer.", "The real crystal may be a metal, without these band edges.", "The remaining notes are on the crystal's structure and ground state.", "The crystal's relaxation began in space group R3 with 34 atoms in the primitive cell, and didn't keep that symmetry.", "In our tests on oxides of tetravalent or pentavalent Cr, so narrow a gap in r²SCAN with a U was typically a quarter of HSE06's. So it may be several times too narrow, though the only one that we could set against measurement was too wide."], "on_the_method": {"known_error": "We have no test on magnets or on bands as narrow as its electrons' and holes', whose masses depend strongly on the functional and the U, and whose real carriers often hop as small polarons."}}, "run_times": {"this_property": ["r²SCAN+U single point with band energies, 6 runs (34 atoms, 120 k-points, spin-polarised): from 81 s (bands at 1 k-point) to 4.7 min (bands at 320 k-points) on 16 vCPUs (AMD EPYC), summing to 17 min.", "BoltzTraP2, band interpolation and Boltzmann transport (34 atoms, 11 bands, 348 irreducible k-points): 7 s on 4 vCPUs (AMD EPYC).", "Together these used 4.4 vCPU-hours."]}}